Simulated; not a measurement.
{"formula": "Rh2B", "space_group": "Fdd2", "property": "optical response and colour of a metal", "method": {"name": "r²SCAN", "program": "dft", "known_error": "In our tests on 21 metals, its reflectance near 633 nm missed the measured one by 4 percentage points in the median, but by 19 to 28 in copper, TiN and AuAl₂, and in an earlier test by 38 in VN."}, "notes": ["The spectrum is that of independent particles, without local fields or spin–orbit coupling. The free electrons' damping isn't calculated, but taken as 0.1 eV. The transitions between bands are smeared by 0.1 eV, and their lifetimes, which would smooth peaks and dips, are left out.", "A reflectance is a flat surface's at normal incidence, and the colour is that of its mirror reflection in daylight. They and ε are means over polarisations. The film is free-standing and has that mean ε, and the sunlight is AM1.5G. The sphere is far smaller than the wavelength, and a value for a range is a mean over photon energy.", "The lowest plasmon is taken as the first energy at which ε₁ rises through zero with an ε₂ under 2, or under 5 if that zero is sharp. The strongest peak of energy loss can lie far higher. Over 8 eV ε₁ often grazes zero, so the plasmon can be many eV wide, and another zero could have counted. Its energy hasn't been tested against measurement."], "caution": "The crystal's structure or ground state is in some doubt; see the notes after the results.", "structure": {"cell": {"a": 8.572, "b": 10.001, "c": 6.59}, "sites": [["Rh", "16b", 0.0256, 0.1296, 0], ["Rh", "16b", 0.0703, 0.1158, 0.565], ["B", "16b", 0.0443, 0.2273, 0.2791]], "relaxed_in": "r²SCAN", "starting_structure": "a calculated one from the Alexandria database"}, "values": {"unscreened_plasma_energy_of_free_electrons_eV": 3.18, "least_unscreened_plasma_energy_over_polarisations_eV": 2.86, "polarisation_of_plasmon_and_onset": "along a", "lowest_plasmon_eV": 23.83, "interband_onset_eV": null, "reflectance_percent": {"450 nm": 50, "550 nm": 59, "633 nm": 62, "650 nm": 63}, "permittivity_at_633_nm": {"ε1": -7.3, "ε2": 23}, "interband_ε2": {"0.5 eV": 107, "0.75 eV": 63, "1 eV": 52, "1.25 eV": 41, "1.5 eV": 32, "2 eV": 22, "3 eV": 13, "5 eV": 9.6}, "plasmonic_quality_−ε1/ε2_at_633_nm": 0.32, "colour_CIELAB": {"L*": 81, "a*": 0, "b*": 8, "C*": 8}, "sunlight_absorbed_by_an_opaque_piece_percent": 37, "daylight_through_a_10_nm_film_percent": 23, "width_of_hyperbolic_range_eV": 0.0, "absorption_of_a_small_sphere_in_water_um2_per_um3": {"400 to 700 nm": 16, "700 to 1350 nm": 3.9}, "mean_interband_ε2_from_800_to_2500_nm": 54}, "ground_state": {"method": "r²SCAN", "program": "dft", "energy_above_hull_meV_per_atom": 15, "magnetic_order": "none"}, "notes_on_the_results": {"notes": ["The free electrons' plasma energy is 3.18 eV (3.4 along a, 2.9 along b and 3.2 along c). The plasmon is given for light polarised along a, where the crystal conducts best. That polarisation's ε₁ first rises through zero at 3.16 eV, but with an ε₂ of 12 that is too damped to count as a plasmon. The lowest zero that is sharp, or has little loss, is the plasmon at 23.83 eV.", "For light polarised along a, the ε₂ of the transitions between bands is already over 1 at 0.3 eV, the lowest energy that is looked at, so no onset is given. A clear window, in which it stays under 1 just above the plasmon, is looked for only where the plasmon lies under 5 eV.", "At 633 nm, depending on the polarisation, it reflects 63% along a, 60% along b and 64% along c, a contrast of 4 points.", "The absorption of a small sphere of it in water has no strong, clear peak between 0.5 and 5 eV, but rises to 50 μm² per μm³ by 5 eV. The sphere's plasmon needs ε₁ near −3.5 and a small ε₂.", "From 4.29 eV to 5.53 eV, ε₁ is negative for one polarisation and positive for another, and that is the widest of several such stretches. But to count as hyperbolic it has to be larger in size than ε₂ in both, and no such range is 0.05 eV wide. Within that stretch it comes nearest at 5.28 eV, where ε is −1.1 + 8.9i along a, 0.89 + 9.4i along b and −0.23 + 9.5i along c.", "The remaining notes are on the crystal's structure and ground state.", "The crystal lies 15 meV per atom above another structure of this formula, one from our own calculations in space group P2_1/m."]}, "run_times": {"this_property": ["r²SCAN single point with independent-particle optics (12 atoms, 8×8×8 k-mesh, 162 bands, k·p interpolation between the k-points): 5.6 min on 4 vCPUs (Intel Xeon)."]}}